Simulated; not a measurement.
{"formula": "CaWO4", "space_group": "I4_1/a", "property": "point defect", "of": {"defect": "O vacancy"}, "method": {"name": "DD-RSH-CAM supercell at one k-point, with the atoms held where r²SCAN left them after a search in PBEsol, and corrected for its size", "program": "VASP 6.6.1, with our DFT code for the band gap and the permittivities, and pydefect 0.10.1 for the correction", "known_error": "Seven anion vacancies' levels were 0.2 eV from measured ones on average."}, "notes": ["Charges from +2 to 0 were calculated, in a supercell of 60 atoms whose images lie 10.0 Å apart. There, at one mean-value k-point, away from Γ, VASP relaxed five defect structures with PBEsol, and then, with r²SCAN, the best at each charge that the defect held. A relaxation stops, often at its first step in the second functional, once it is predicted to gain under 4 meV more in the first or 8 meV in the second, and that gain is counted. One that runs out of steps may have up to 50 meV left. The size correction (after Kumagai and Oba) uses a static permittivity of 9.3 to 10.9 by axis.", "The remaining notes are on the crystal's structure and ground state.", "In a wide-gap oxide of Ti, V, Nb, Ta, Mo or W, the gap in r²SCAN is typically 0 to 15% below the measured edge of absorption, by our tests."], "caution": "Some of these results are doubtful; see the notes after them.", "structure": {"origin_choice": 2, "cell": {"a": 5.243, "c": 11.342}, "sites": [["Ca", "4a", 0, 0.25, 0.125], ["W", "4b", 0, 0.25, 0.625], ["O", "16f", 0.1533, 0.0086, 0.711]], "relaxed_in": "r²SCAN", "starting_structure": "a measured one from the Crystallography Open Database"}, "values": {"host_band_gap_eV": 7.34, "stable_charges": [2, 1, 0], "further_charges_may_be_stable": true, "transition_levels": [{"charges": "+2/+1", "above_valence_band_eV": 3.35, "below_conduction_band_eV": 3.99}, {"charges": "+1/0", "above_valence_band_eV": 4.6, "below_conduction_band_eV": 2.74}]}, "ground_state": {"method": "r²SCAN", "program": "our DFT code", "energy_above_hull_meV_per_atom": 0, "magnetic_order": "none"}, "notes_on_the_results": {"notes": ["VASP then ran DD-RSH-CAM on three of the defect's structures and on the perfect cell, with the atoms held. Those are the states that were stable in r²SCAN or might become so, and the hybrid hasn't tested any other charge. The valence-band top is the perfect cell's highest level, moved by r²SCAN's step from its k-point to the true top, and the gap of 7.3 eV is DD-RSH-CAM's by our DFT code. These values leave out spin–orbit coupling, which narrows the ground state's gap by 0.04 eV. DD-RSH-CAM's share of exact exchange falls from 100% at short range to 28% at long range, which is the inverse of the crystal's electronic permittivity, and is half way between at 0.3 Å. Where a band edge is made of d levels whose shell isn't full, DD-RSH-CAM's gap can be far too wide: by 1 to 3 eV in the monoxides from MnO to NiO (Liu et al., 2020, J. Phys.: Condens. Matter 32, 015502). In our tests it is 0.7 eV too wide in TiO₂, whose shell is empty, and in LiCoO₂, whose cobalt has no moment, it is 6.5 eV where HSE06 gives 4.2.", "As the Fermi level rises through the gap, the defect's charge goes from +2 to +1, then 0. (+2/+1) lies 3.35 eV above the valence-band top and 3.99 eV below the conduction-band bottom. (+1/0) lies 4.60 eV above the valence-band top and 2.74 eV below the conduction-band bottom. No negative state was found to be stable in the gap.", "Counting from the valence-band top, the study from r²SCAN's energies, in HSE06's gap of 5.7 eV, has (+2/+1) at 2.44 eV; (+1/0) at 3.63 eV. That puts (+2/+1) 3.25 eV and (+1/0) 2.06 eV below HSE06's conduction-band bottom.", "At a charge of +2, its nearest W (at first 1.79 Å away) moves about 0.1 Å outwards. At a charge of +1, with one unpaired electron and 81% of the atoms' spin on one W, its nearest W (at first 1.79 Å away) moves about 0.05 Å outwards. At a charge of 0, its nearest W (at first 1.79 Å away) moves by under 0.05 Å on average.", "At a charge of +2, DD-RSH-CAM leaves a force of 1.2 eV/Å, net of any in the perfect cell, on an atom, so that state might gain up to some tenths of an eV by relaxing.", "No run was made at a negative charge, since the search stops where PBEsol shows no level of the defect's own for more electrons, so such a state isn't ruled out.", "The remaining notes are on the crystal's structure and ground state.", "An estimate puts this formula's other structure higher. It rests on a stored DFT result in our DFT code's r²SCAN+rVV10, shifted by a fit to the scale of our DFT code's r²SCAN. Only the shift depends on a structure that a learned potential relaxed."]}, "run_times": {"this_property": ["Our DFT code, r²SCAN DFPT permittivity and Born charges with their ground state (12 atoms, 75 k-points, further k-points of its own for the field's response): 5 s on 16 vCPUs (AMD EPYC).", "Our DFT code, RPA@r²SCAN dielectric matrix at one q-point with its ground state (12 atoms, 9 k-points, 650 empty bands, 150 eV screening cutoff): 12 s on 16 vCPUs (AMD EPYC).", "Our DFT code, DD-RSH-CAM single point (12 atoms, 32 k-points): 20 s on 16 vCPUs (AMD EPYC).", "Our DFT code, DD-RSH-CAM's screened stand-in single point with band energies (12 atoms, 32 k-points, bands at 1 k-point): 17 s on 16 vCPUs (AMD EPYC).", "Our DFT code, r²SCAN single point (12 atoms, 75 k-points): 6 s on 4 vCPUs (AMD EPYC).", "Our DFT code, HSE06 single point with band energies (12 atoms, 32 k-points, bands at 1 k-point): 16 s on 16 vCPUs (AMD EPYC).", "Our DFT code, r²SCAN single point with band energies (12 atoms, 128 k-points, bands at 4 k-points): 9 s on 4 vCPUs (AMD EPYC).", "Our DFT code, r²SCAN DFPT Γ-point phonons, permittivity and Born charges with their ground state (12 atoms, 75 k-points, further k-points of its own for the field's response): 15 s on 16 vCPUs (AMD EPYC).", "pydefect, finite-size charge corrections, 8 runs: 2 to 3 s each on 4 vCPUs (AMD EPYC), summing to 19 s.", "Its runs, timed or not, include those on the perfect crystal, and the semilocal search for the defect's structures."]}}